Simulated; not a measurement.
{"formula": "CuHg2AlS4", "space_group": "I-4", "property": "point defect", "of": {"defect": "S vacancy"}, "method": {"name": "HSE06 supercell at one k-point, with the atoms held where r²SCAN left them after a search in PBEsol, and corrected for its size", "program": "VASP 6.6.1, with our DFT code for the band gap and the permittivities, and pydefect 0.10.1 for the correction", "known_error": "Seven anion vacancies' levels were 0.5 eV from measured ones on average."}, "notes": ["Charges from +2 to −2 were calculated, in a supercell of 48 atoms whose images lie 10.5 Å apart. There, at one mean-value k-point, away from Γ, VASP relaxed 16 defect structures with PBEsol, and then, with r²SCAN, the best at each charge that the defect held. A relaxation stops, often at its first step in the second functional, once it is predicted to gain under 4 meV more in the first or 8 meV in the second, and that gain is counted. One that runs out of steps may have up to 50 meV left. The size correction (after Kumagai and Oba) uses a static permittivity of 14.1 to 19.0 by axis, from our DFT code's perturbation theory with r²SCAN. That functional gives this crystal a direct gap of only 0.50 eV, so the permittivity is a rough one, from a coarse k-mesh that avoids the points of high symmetry.", "The remaining notes are on the crystal's structure and ground state.", "r²SCAN puts Cu's and Ag's filled d levels too high, so such a compound's gap is typically 0.6 to 1.1 eV too narrow, and can close."], "caution": "Some of these results are doubtful; see the notes after them.", "values": {"host_band_gap_eV": 1.33, "stable_charges": null, "transition_levels": [{"charges": "+2/0", "above_valence_band_eV": null, "below_conduction_band_eV": null}]}, "structure": {"cell": {"a": 5.648, "c": 10.938}, "sites": [["Cu", "2a", 0, 0, 0], ["Hg", "2b", 0, 0, 0.5], ["Hg", "2c", 0, 0.5, 0.25], ["Al", "2d", 0, 0.5, 0.75], ["S", "8g", 0.2057, 0.2531, 0.8745]], "relaxed_in": "r²SCAN", "starting_structure": "a calculated one from the Alexandria database"}, "ground_state": {"method": "r²SCAN", "program": "our DFT code", "energy_above_hull_meV_per_atom": 16, "magnetic_order": "none"}, "notes_on_the_results": {"notes": ["VASP then ran HSE06 on four of the defect's structures and on the perfect cell, with the atoms held. Those are the states that were stable in r²SCAN or might become so, and the hybrid hasn't tested any other charge. The valence-band top is the perfect cell's highest level, moved by r²SCAN's step from its k-point to the true top, and the gap of 1.3 eV is HSE06's by our DFT code. These values leave out spin–orbit coupling, which narrows the ground state's gap by 0.03 eV.", "As the Fermi level rises through the gap, the defect's charge seems to go from +2 to 0. (+2/0) isn't settled: at a charge of +1, not every starting structure settled in the search for a distortion that traps its electron. Whatever that state's energy, the charges +2 and 0 cross 0.59 eV above the valence-band top and 0.75 eV below the conduction-band bottom. The charge of 0 may not be stable at all, since the state at a charge of +1 may lie lower. No negative state was found to be stable in the gap (though the crossing (0/−1) lies only 0.30 eV inside the conduction band).", "Counting from the valence-band top, the study from r²SCAN's energies, in the same gap, has (+2/0) unsettled at 0.46 eV.", "At a charge of +2, its nearest Al (at first 2.27 Å away) moves about 0.65 Å outwards, its nearest Cu (at first 2.30 Å away) moves about 0.6 Å outwards, and its 2 nearest Hg (at first 2.57 Å away) move about 0.55 Å outwards. At a charge of 0, its nearest Al (at first 2.27 Å away) moves about 0.4 Å outwards, its nearest Cu (at first 2.30 Å away) moves about 0.5 Å outwards, and its 2 nearest Hg (at first 2.57 Å away) move by 0.7 to 0.9 Å inwards.", "Not every starting structure settled in the search for a distortion that traps an electron at a charge of +2, so a lower state at a charge of +1 may have been missed."]}, "run_times": {"this_property": ["Our DFT code, r²SCAN single point (8 atoms, 4×4×4 k-mesh): 11 s on 4 vCPUs (Intel Xeon Platinum 8259CL).", "Our DFT code, HSE06 single point with band energies (8 atoms, 5×5×5 k-mesh, bands at 1 k-point): 36 s on 16 vCPUs (AMD EPYC).", "Our DFT code, r²SCAN single point with band energies (8 atoms, 5×5×5 k-mesh, bands at 4 k-points): 7 s on 4 vCPUs (Intel Xeon).", "Our DFT code, r²SCAN DFPT permittivity and Born charges with their ground state (8 atoms, 4×4×4 k-mesh): 10 min on 4 vCPUs (Intel Xeon Platinum 8259CL).", "Our DFT code, r²SCAN DFPT Γ-point phonons with their ground state (8 atoms, 4×4×4 k-mesh): 30 min on 4 vCPUs (Intel Xeon Platinum 8259CL).", "pydefect, finite-size charge corrections, 21 runs: 2 to 5 s each on 4 vCPUs (Intel Xeon), summing to 66 s.", "Its runs, timed or not, include those on the perfect crystal, and the semilocal search for the defect's structures."]}}